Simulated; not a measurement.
{"film": "amorphous InGaZnO₄", "defect": "one added H", "method": "Plane-wave PAW DFT in VASP 6.6.1, with the potentials In_d, Ga_d_GW, Zn, O and H, at 450 eV, in a periodic amorphous cell of about 72 metal atoms, made self-consistent at the one k-point (¼, ¼, ¼). Each run begins with a rough one in PBEsol, which in a charged cell gives a BRMIX warning, as it starts from neutral atoms. Every run is a single point at a structure that r²SCAN relaxed in our DFT code, in a cell that a learned potential had quenched. A defect's structure is a minimum from a search about one site. It needn't be the lowest there, nor its charge the stable one. The cell has one defect for about 100 O, and a uniform background cancels any charge. Its O are matched to the perfect film's by the least movement, which also names any vacant site, and a distance from the defect is from the nearest of that site and its H. r²SCAN and LAK are meta-GGAs, and HSE06 is a screened hybrid. A quadrupole coupling, as NMR sees it, is C_Q = eQV_zz/h, where V_zz is the largest principal value in size of the electric field gradient at the nucleus, with the atoms at rest and no spin. η is that tensor's asymmetry, from 0 to 1, and near 1 the sign of C_Q means little. Q is 2.85783 for ²H, −25.58 for ¹⁷O, 772 for ¹¹⁵In, 107 for ⁷¹Ga and 122 for ⁶⁷Zn, in mb (Pyykkö, Mol. Phys. 116, 1328, 2018), the last good to 8%. The cores are frozen, so their polarisation is left out. The atoms described are any H, any hydroxyl's O, the nearest metal to any H on metal and, where electrons are trapped, the nearby metal or pair of metals whose spheres gain most s electrons in r²SCAN. Beside an H, those must also match the metals that hold the electrons in our DFT code. If that leaves no O or no metal, the most changed one is added, which is that within 4 Å whose 1s level the defect moves most, up or down. In, Ga and Zn count as bonded to O within 2.65, 2.35 and 2.5 Å, and to H within 2.45, 2.2 and 2.25, and H to O within 1.3.", "film's_making": "The film is modelled by 8 cubic, periodic and stoichiometric cells of 168 atoms, with no surface and no hydrogen of their own. A learned potential cooled each from a melt, at 10 K/ps from 1,900 to 700 K, at no pressure. r²SCAN relaxed the cells to zero pressure, though a cube keeps a shear stress of about 1 GPa, and aged them: it put a vacancy (neutral, and +2) or a proton at each O, or a hydride beside each metal atom, relaxed, undid that and relaxed again, and kept any form that was over 0.04 eV lower with no O–O or metal–metal bond. A wider search can still find lower ones. A sputtered or ALD film isn't made so, and its structure may differ.", "known_errors": "Against PySCF's r²SCAN with all electrons in 11 small molecules, the gradients at In, Ga and Zn were on average 10 to 12% too small with the usual potentials, and 2 to 4% with semicore ones, which free the next s and p shells. With either they were about 4% too small at O, and 3% too large at H. In four cells of amorphous InGaZnO₄, semicore potentials raised In's by 10%, Ga's by 9% and Zn's by 4%. No value here is corrected for that. In five defects' cells with the usual potentials, a cutoff of 600 eV or four k-points moved an element's in r²SCAN by under 1% on average. No larger cell was tried, and no second code has repeated a film.", "lab_check": "Against seven measured couplings of Zn, Ga and O in crystalline oxides and hydroxides, r²SCAN's median miss was 20%, which misses our bar of 15%, LAK's 20% and HSE06's 18%. r²SCAN's were 20 to 26% too small at three Ga, 43% at the one Zn, and up to 17% too large at three O. With semicore potentials, which we tried afterwards, its median miss was 18%. We found none at In or H, or in a film.", "series": "Quadrupole couplings: added H atoms in amorphous InGaZnO₄", "cell": {"name": "cell 4, site 122", "atoms_with_no_defect": "In24 Ga24 Zn24 O96", "side_Å": 12.96, "film's_density_g/cm³": 5.84}, "charge": "−1", "hydrogen_is": "H on metal", "atoms_within_4_Å_of_the_defect_or_described_below,_by_their_numbers_in_this_cell,_xyz_in_Å": "H 168: 0.00 0.00 0.00; In 0: -0.02 -1.18 -1.50; Zn 55: 0.97 1.20 1.45; Ga 24: -1.19 1.65 -0.68; Zn 59: -1.47 -0.27 1.69; O 99: -2.41 0.63 0.29; O 76: -0.41 1.09 -2.24; O 124: 0.03 2.51 0.42; O 161: 0.44 -2.49 0.36; O 107: 0.18 -0.22 2.62; O 115: 2.59 0.15 0.98; O 167: 1.99 -0.74 -2.09; O 122: -1.85 -2.09 -1.09; In 3: 1.70 -1.65 2.00; Zn 64: 3.15 -0.83 -0.48; Zn 51: 1.55 1.10 -2.80; In 15: -1.69 -3.17 0.74; Zn 54: -3.29 -0.86 -1.47; O 120: -2.64 -1.71 2.23; O 133: -0.64 -1.54 -3.54", "about_this_form": ["This form came from a search for H on metal, which usually isn't the lowest at this charge: in r²SCAN a hydroxyl beside a metal–metal bond is often lower."], "nuclei": [{"nucleus": "²H of atom 168", "is": "an H on metal", "neighbours_(and_how_many_O_each_metal_has)": "In at 1.90 Å (5 O), Zn at 2.12 Å (4 O), Ga at 2.14 Å (4 O); nearest O at 2.50 and 2.52 Å", "C_Q_MHz": {"r²SCAN": 0.035, "LAK": 0.036, "HSE06": 0.036}, "η": {"r²SCAN": 0.33, "LAK": 0.33, "HSE06": 0.31}}, {"nucleus": "¹⁷O of atom 76", "is": "the most changed O within 4 Å", "neighbours_(and_how_many_O_each_metal_has)": "Ga at 1.83 Å (4 O), Zn at 1.97 Å (4 O), Zn at 2.04 Å (4 O), In at 2.41 Å (5 O)", "from_the_defect_Å": 2.52, "in_the_perfect_film": "Ga at 1.83 Å (4 O), Zn at 2.06 Å (4 O), Zn at 2.07 Å (4 O), In at 2.32 Å (5 O)", "moved_from_there_Å": 0.34, "in_the_perfect_film_in_r²SCAN": {"C_Q_MHz": -2.79, "η": 0.87}, "C_Q_MHz": {"r²SCAN": -3.24, "LAK": -3.04, "HSE06": -3.36}, "η": {"r²SCAN": 0.8, "LAK": 0.76, "HSE06": 0.81}}, {"nucleus": "¹¹⁵In of atom 0", "is": "the nearest metal to an H on metal", "neighbours": "O at 2.09, 2.14, 2.17, 2.32 and 2.41 Å; H at 1.90 Å; nearest metal Zn at 3.05 Å", "from_the_defect_Å": 1.9, "in_the_perfect_film": "O at 2.05, 2.11, 2.11, 2.25 and 2.32 Å; nearest metal Zn at 3.12 Å", "moved_from_there_Å": 0.38, "in_the_perfect_film_in_r²SCAN": {"C_Q_MHz": 387, "η": 0.58}, "C_Q_MHz": {"r²SCAN": 302, "LAK": 300, "HSE06": 317}, "η": {"r²SCAN": 0.28, "LAK": 0.28, "HSE06": 0.28}}], "other_atoms_within_4_Å": {"columns": "the atom (and its neighbours), its distance from the defect in Å, C_Q in MHz in the perfect film in r²SCAN, the same here in r²SCAN, LAK and HSE06, and η here in r²SCAN", "rows": ["Zn 55 (4 O and 1 H, was 4 O) 2.12 22.3 19.6 19.9 20.0 0.78", "Ga 24 (4 O and 1 H, was 4 O) 2.14 15.5 18.4 18.5 18.9 0.52", "Zn 59 (3 O) 2.26 53.4 50.8 51.8 51.3 0.33", "O 99 (GaZn3, was GaZn2) 2.50 4.12 3.84 3.65 3.98 0.56", "O 124 (Ga2Zn) 2.54 3.70 3.32 2.97 3.49 0.33", "O 161 (In3Ga) 2.55 1.76 1.66 1.60 1.75 0.84", "O 107 (InZn3) 2.63 -2.34 -2.39 -2.30 -2.50 0.76", "O 115 (InZn3) 2.77 3.17 3.20 2.97 3.34 0.56", "O 167 (In2Zn2) 2.98 1.88 1.88 1.80 1.99 0.35", "O 122 (In2Zn2, was In2Zn) 3.00 3.35 2.66 2.48 2.79 0.70", "In 3 (6 O) 3.10 153 153 150 160 0.37", "Zn 64 (4 O) 3.29 -31.2 -31.6 -31.7 -33.2 0.87", "Zn 51 (4 O) 3.38 17.1 13.5 13.7 14.0 0.51", "In 15 (6 O) 3.67 -261 -236 -237 -250 0.75", "Zn 54 (5 O, was 4 O) 3.70 -22.9 -23.1 -23.5 -24.1 0.55", "O 120 (In2GaZn) 3.85 -2.89 -3.29 -3.16 -3.43 0.46", "O 133 (InGaZn) 3.91 5.63 5.80 5.44 5.95 0.59"]}, "run_times": ["r²SCAN ground state, with core levels and field gradients, in VASP, 2 runs (168 to 169 atoms): 626 to 1,881 s each on 16 vCPUs (Intel Xeon).", "LAK ground state, with core levels and field gradients, in VASP (169 atoms): 1,027 s on 16 vCPUs (AMD EPYC).", "HSE06 ground state, with core levels and field gradients, in VASP (169 atoms): 4,305 s on 16 vCPUs (AMD EPYC)."]}